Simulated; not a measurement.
{"formula": "BaW2O6", "space_group": "C2/m", "property": "Raman spectrum", "method": {"name": "harmonic modes at Γ, from force constants by displacements in r²SCAN+U", "program": "The DFT code, with our own scripts for the modes and their symmetries", "known_error": "In our tests on 11 magnets with a gap, ten of them with a U, half of 62 measured Raman lines were met within 1.2%, and nine in ten within 3.8%."}, "notes": ["Only a few kinds of bond are examined in naming a mode's motion, so it may also stretch others.", "Scattering by magnons is left out.", "The values leave out spin–orbit coupling.", "The remaining notes are on the crystal's structure and ground state.", "The gap in r²SCAN+U may be too narrow, but a U on Mo or W can also open a gap in a crystal that is really a metal.", "The magnetic orders were compared without spin–orbit coupling, which is strong on W, and can change which is lowest.", "r²SCAN+U can choose the wrong magnetic order, or give one to a crystal that really has none.", "A U can give moments to a compound with one d electron that really has none, as it does the metal SrVO₃, and VO₂, whose ions really pair."], "caution": "The crystal's structure or ground state is in some doubt; see the notes after the results.", "values": {"lines_allowed_by_symmetry": 12, "strongest_line_cm-1": null, "strongest_line_percent_of_area": null, "strongest_line_efficiency_1e-9_per_cm_per_sr": null, "total_efficiency_1e-9_per_cm_per_sr": null, "lines": [{"frequency_cm-1": 89, "symmetry": "Bg", "kinetic_energy_and_motion": "W 94%"}, {"frequency_cm-1": 165, "symmetry": "Ag", "kinetic_energy_and_motion": "O 100%"}, {"frequency_cm-1": 180, "symmetry": "Bg", "kinetic_energy_and_motion": "O 65%, W 35%"}, {"frequency_cm-1": 242, "symmetry": "Ag", "kinetic_energy_and_motion": "W 83%, O 17%"}, {"frequency_cm-1": 258, "symmetry": "Bg", "kinetic_energy_and_motion": "W 64%, O 36%"}, {"frequency_cm-1": 281, "symmetry": "Ag", "kinetic_energy_and_motion": "O 86%"}, {"frequency_cm-1": 483, "symmetry": "Bg", "kinetic_energy_and_motion": "O 99%; stretches W–O"}, {"frequency_cm-1": 526, "symmetry": "Ag", "kinetic_energy_and_motion": "O 100%; stretches W–O"}, {"frequency_cm-1": 533, "symmetry": "Bg", "kinetic_energy_and_motion": "O 99%; stretches W–O"}, {"frequency_cm-1": 642, "symmetry": "Ag", "kinetic_energy_and_motion": "O 97%; stretches W–O"}, {"frequency_cm-1": 644, "symmetry": "Bg", "kinetic_energy_and_motion": "O 95%; stretches W–O"}, {"frequency_cm-1": 734, "symmetry": "Ag", "kinetic_energy_and_motion": "O 100%; stretches W–O"}], "optical_modes_by_where_symmetry_allows_them": {"Raman": "6Ag + 6Bg", "infrared": "5Au + 7Bu"}}, "structure": {"cell": {"a": 5.131, "b": 9.695, "c": 5.674, "beta": 92.83}, "sites": [["Ba", "2a", 0, 0, 0], ["W", "4h", 0, 0.3424, 0.5], ["O", "4i", 0.3948, 0, 0.697], ["O", "8j", 0.1922, 0.1902, 0.3121]], "relaxed_in": "r²SCAN+U (U = 3 eV on W)", "starting_structure": "a calculated one from the Alexandria database"}, "ground_state": {"method": "r²SCAN+U", "program": "dft", "energy_above_hull_meV_per_atom": 68, "magnetic_order": "ferromagnetic", "kind_of_order_is_decided_in_this_method": false}, "notes_on_the_results": {"notes": ["The lines' areas aren't calculated. The DFT code gives a magnet's only in a GGA, and in PBEsol without a U this one has no gap, or almost none.", "A separate calculation of its harmonic spectrum, by frozen waves, found no imaginary mode at its own wavevectors.", "The remaining notes are on the crystal's structure and ground state.", "The magnetic order is undecided, since the lowest states are too close to rank with confidence.", "The gap depends on the order: in r²SCAN+U and on the same k-points, another state, with opposed spins and no net moment, has a gap that is 0.10 eV wider.", "A U works against bonds between atoms of Mo or W, and favours moments in their place. In this crystal, atoms of Mo or W have moments, and their polyhedra share edges or faces. Not all such neighbours really bond. But if these do, their moments, their couplings and the gap may be false, and a form with shorter bonds may be more stable. An oxide may also seem much more stable than it is: of 36 with such moments, the U lowered the energy above the hull in 28, and by over 100 meV per atom in 11."]}, "run_times": {"this_property": ["r²SCAN+U finite-difference Γ-point phonons with their ground state (9 atoms, 108 k-points, spin-polarised): 3.9 min on 16 vCPUs (AMD EPYC).", "PBEsol single point (9 atoms, 60 k-points, spin-polarised): 6 s on 4 vCPUs (Intel Xeon).", "Together these used 63 vCPU-minutes."]}}